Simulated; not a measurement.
{"formula": "BaCuSb", "space_group": "I4_1md", "property": "spin–orbit splittings at the band edges", "method": {"name": "r²SCAN with spin–orbit coupling", "program": "dft", "known_error": "In our tests on 11 semiconductors with no atom heavier than tellurium, r²SCAN's split-off energies were typically 5% under the measured ones (in Carrier and Wei, arXiv:cond-mat/0403409), while its gaps are usually too narrow, and its spin splittings have had only one test against measurement (Sakano et al., arXiv:1205.3005)."}, "notes": ["The bands, and so the gap, were made self-consistent with spin–orbit coupling, with no atom moved.", "Coordinates of k are in the reciprocal axes of the conventional cell."], "caution": "Some of these results are doubtful; see the notes after them.", "structure": {"cell": {"a": 4.653, "c": 15.781}, "sites": [["Ba", "4a", 0, 0, 0], ["Cu", "4a", 0, 0, 0.4142], ["Sb", "4a", 0, 0, 0.582]], "relaxed_in": "r²SCAN+rVV10", "starting_structure": "a calculated one from the Alexandria database"}, "values": {"r²SCAN_gap_without_the_coupling_eV": 0.38, "r²SCAN_gap_with_the_coupling_eV": 0.35, "valence_top_at": "near k = (0.17, 0, 0)", "conduction_bottom_at": "Γ", "valence_spin_splitting_meV": 11, "conduction_spin_splitting_meV": 0, "conduction_spin_splitting_coefficient_α_eV_Å": 0.25}, "ground_state": {"method": "r²SCAN+rVV10", "program": "dft", "energy_above_hull_meV_per_atom": 40, "magnetic_order": "none"}, "notes_on_the_results": {"notes": ["r²SCAN's gap with the coupling, 0.35 eV, is well under HSE06's with spin–orbit coupling, 0.73, which can make the spin splittings many times too large.", "Without the coupling, neither edge is a threefold level that lies clear of the other bands, so no split-off energy is given.", "Spins at the valence edge: the band's two branches lie 11 meV apart. The edge is a valley away from the k-points at which time reversal makes them meet, so it has no linear coefficient. Of such points the band comes nearest to the edge at Γ, 38 meV lower, near which its branches part by 2αk, with α of 0.18 eV Å across [0 0 1] and next to nothing along it.", "Spins at the conduction edge: the band's two branches lie within 1 meV of each other. Near Γ they part by 2αk, with a linear coefficient α of 0.25 eV Å across [0 0 1] and next to nothing along it. The spins circle round the point at right angles to k, in Rashba's pattern. Their component along any one axis makes up at most 50% of their squared length, with each direction of k weighted by its splitting squared. Rashba's pattern makes up 100% of the spins' squared length, with the same weights.", "The remaining notes are on the crystal's structure and ground state.", "The crystal lies 40 meV per atom above another structure of this formula, one from the Materials Project in space group P6_3/mmc.", "In r²SCAN+rVV10, a gap as narrow as this crystal's is often half the real one, or less."]}, "run_times": {"this_property": ["r²SCAN single point, 2 runs (6 atoms): 8 s (75 k-points) and 14 s (243 k-points) on 4 vCPUs (Intel Xeon).", "r²SCAN single point with band energies, 2 runs (6 atoms, 147 k-points): 14 s (bands at 26 k-points) and 29 s (bands at 88 k-points) on 4 vCPUs (Intel Xeon).", "r²SCAN+SOC single point with band energies (6 atoms, 100 k-points, with a search for the band edges over many further k-points): 42 s on 16 vCPUs (Intel Xeon).", "Together these used 16 vCPU-minutes."]}}